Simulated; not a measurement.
{"formula": "Ba3MgRhO6", "space_group": "R-3c", "property": "band gap and magnetic moments under pressure", "method": {"name": "r²SCAN, from cells of slightly less and more volume with the shape and atoms relaxed, at 0 K", "program": "dft", "known_error": "In our tests of r²SCAN on nine mostly stiff crystals without moments, the gap's dE/d ln V was on average 1.0 eV from the measured one and its dE/dP 7 meV per GPa, though a soft crystal's error per GPa can be many times that, and those tests say nothing of a magnet's slopes."}, "notes": ["The remaining notes are on the crystal's structure and ground state.", "r²SCAN can choose the wrong magnetic order, or give one to a crystal that really has none."], "caution": "Some of these results are doubtful; see the notes after them.", "values": {"gap_slope_with_pressure_meV_per_GPa": -9.5, "gap_slope_with_log_volume_eV": 1.02, "least_direct_gap_slope_with_log_volume_eV": 0.5, "log_moment_slope_with_log_volume": 0.13, "hydrostatic_bulk_modulus_GPa": 108}, "structure": {"cell": {"a": 10.175, "c": 11.232}, "sites": [["Ba", "18e", 0.3642, 0, 0.25], ["Mg", "6a", 0, 0, 0.25], ["Rh", "6b", 0, 0, 0], ["O", "36f", 0.0184, 0.1623, 0.3853]], "relaxed_in": "r²SCAN", "starting_structure": "a guess, made by putting other elements into another crystal's structure, and relaxing or resizing it with learned potentials"}, "ground_state": {"method": "r²SCAN", "program": "dft", "energy_above_hull_meV_per_atom": 0, "band_gap_eV": 0.12, "magnetic_order": "ferromagnetic", "kind_of_order_is_decided_in_this_method": false}, "notes_on_the_results": {"notes": ["With 1% less and more volume (steps of 0.01 in ln V), and the shape and atoms relaxed, in the same magnetic order, the pressure changes by +1.10 and −1.05 GPa, which is a bulk modulus of 108 GPa. Each 1% of volume changes a by 0.33% and c by 0.34%.", "The r²SCAN gap changes by −10 meV when squeezed and by +10 meV when stretched, so dE/d ln V is 1.02 eV and dE/dP is −9.5 meV per GPa.", "The least direct gap changes by −5 meV when squeezed and by +5 meV when stretched, so its dE/d ln V is 0.50 eV and its dE/dP is −4.6 meV per GPa.", "The integral of the spin density's size, which is 0.10 μB per atom, changes by −0.13% when squeezed and by +0.13% when stretched, so d ln m/d ln V is 0.13. The net moment doesn't change.", "A slope of under 1 eV in the volume is within the method's error, so even its sign is unsure.", "The remaining notes are on the crystal's structure and ground state.", "The magnetic order is undecided, since the lowest states are too close to rank with confidence.", "A distortion to a lower symmetry strains the crystal by up to 1.1% and shifts atoms by up to 0.04 Å, which is averaged out in the structure that is given.", "Without a U, the gap in r²SCAN of a compound with moments on an open d shell can be several times too narrow.", "The ground state leaves out spin–orbit coupling, which is strong on Rh, and can change or remove the moments, and with them the order and any gap."]}, "run_times": {"this_property": ["r²SCAN relaxation in a fixed cell, 7 runs (22 atoms, 128 k-points, spin-polarised): from 30 s (1 step) to 91 s (6 steps) on 16 vCPUs (AMD EPYC), summing to 7.2 min.", "r²SCAN single point with band energies, 3 runs (22 atoms, 128 k-points, bands at 131 k-points, spin-polarised): 43 to 57 s each on 16 vCPUs (AMD EPYC), summing to 2.5 min.", "Together these used 2.6 vCPU-hours."]}}